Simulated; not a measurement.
{"formula": "Ti2AlN", "space_group": "P6_3/mmc", "property": "surface energy and work function", "of": {"face": "(1 0 -1 1)", "termination": "half a plane of N, with Al at 0.21 Å beneath it as cut"}, "method": {"name": "r²SCAN on a slab", "program": "dft", "known_error": "In our r²SCAN tests, work functions were 0.2 eV too low on average and up to 0.7 (37 faces of 16 crystals), and five elements' mean surface energies within 21% of measurement; compounds' are untested."}, "notes": ["The surface stress is rough: in our test on one face of a metal, it went from 0.8 to 1.9 N/m with the mesh and the thickness.", "The cut leaves half of one plane on each side, and a face that ends in a whole plane can have very different values.", "The cut breaks 26.7 Ti–Ti (2.90 to 2.98 Å), 12.1 Ti–N (2.08 Å), 9.7 Al–Al (2.98 Å) and 9.7 Ti–Al (2.82 Å) bonds per nm², for the two new faces together.", "The slab is bare and stoichiometric. A learned potential (PET-OMat) chose its cut and starting positions, from which r²SCAN relaxed it. A reconstruction may have been missed, and no other thickness was tried."], "structure": {"cell": {"a": 2.977, "c": 13.607}, "sites": [["Ti", "4f", "1/3", "2/3", 0.5857], ["Al", "2c", "1/3", "2/3", 0.25], ["N", "2a", 0, 0, 0]], "relaxed_in": "r²SCAN", "starting_structure": "a calculated one from the Materials Project", "slab": {"atoms": 80, "thickness_A": 12.7, "surface_cell": {"a": 5.95, "b": 13.93, "gamma": 83.9}}}, "values": {"surface_energy_J_per_m2": 2.11, "work_function_eV": 4.16, "tensile_surface_stress_averaged_over_directions_N_per_m": 1.0, "outer_atoms_move_out_from_slab_middle_A": {"N": -0.18}}, "ground_state": {"method": "r²SCAN", "program": "dft", "energy_above_hull_meV_per_atom": 0, "magnetic_order": "none"}, "notes_on_the_results": {"notes": ["Another cut of this face gives 2.14 J/m², as the mean of its two sides."]}, "run_times": {"this_property": ["The learned potential PET-OMat, first guess at the structure, which DFT may not use (8 atoms): 10 s on 4 vCPUs (AMD EPYC).", "The learned potential PET-OMat, screening and relaxations of candidate slabs, 3 runs (at most 112 atoms): from 17 s (1 face) to 2.0 min (13 faces) on 16 vCPUs (Intel Xeon), summing to 3.0 min.", "r²SCAN relaxation in a fixed cell (8 atoms, 169 k-points, cell with vacuum, 5 steps): 32 s on 4 vCPUs (AMD EPYC).", "r²SCAN relaxation in a fixed cell, 4 runs (cell with vacuum): from 2.9 min (32 atoms, 39 k-points, 5 steps) to 20 min (80 atoms, 21 k-points, 6 steps) on 16 vCPUs, summing to 34 min.", "r²SCAN single point, 4 runs (8 atoms): from 9 s (1,805 k-points) to 81 s (1,976 k-points) on 4 vCPUs (AMD EPYC), summing to 2.9 min.", "r²SCAN single point, 6 runs: from 32 s (16 atoms, 1,040 k-points) to 7.1 min (80 atoms, 40 k-points, cell with vacuum) on 16 vCPUs (AMD EPYC), summing to 14 min.", "Together these used 14 vCPU-hours.", "These runs were for 5 cuts of its faces together."]}}